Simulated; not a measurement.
{"formula": "C10H8Cl2Fe", "space_group": "C2/c", "property": "Mössbauer parameters", "of": {"nucleus": "57Fe"}, "method": {"name": "r²SCAN+rVV10", "program": "dft", "known_error": "In our tests its isomer shifts missed 37 measured ones by 0.07 mm/s on average, and its splittings were typically a quarter off, but far more in FeSi, FeP and FeSe and where d orbitals are nearly degenerate."}, "notes": ["The parameters are for atoms at rest. Velocities are for the γ ray of 14.41 keV. The splitting has the sign of eQVzz, for the excited level's tabulated quadrupole moment Q of +160 mb (Stone, IAEA, INDC(NDS)-0833, 2021).", "The isomer shift is against α-iron, at room temperature, from the density at the nucleus by a straight line that is fitted to the measured shifts of 37 sites.", "The remaining notes are on the crystal's structure and ground state.", "In a crystal of molecules, the gap in r²SCAN+rVV10 was typically 35 to 45% narrower than by G₀W₀ in our tests."], "structure": {"cell": {"a": 13.301, "b": 7.305, "c": 9.571, "beta": 110.13}, "sites": [["Fe", "4e", 0, 0.2061, 0.25], ["C", "8f", 0.0926, 0.2542, 0.4652], ["C", "8f", 0.1033, 0.0688, 0.4254], ["C", "8f", 0.1243, 0.3665, 0.3658], ["C", "8f", 0.1409, 0.0688, 0.3024], ["C", "8f", 0.1536, 0.254, 0.2644], ["H", "8f", 0.0654, 0.3029, 0.5527], ["H", "8f", 0.0838, 0.0506, 0.9775], ["H", "8f", 0.1544, 0.0504, 0.7445], ["H", "8f", 0.1788, 0.3018, 0.175], ["Cl", "8f", 0.1329, 0.3979, 0.8734]], "relaxed_in": "r²SCAN+rVV10", "starting_structure": "a measured one from the Crystallography Open Database"}, "values": {"sites": {"Fe": {"isomer_shift_mm_per_s": 0.4, "quadrupole_splitting_mm_per_s": 1.99, "Vzz_1e21_V_per_m2": 12.0, "asymmetry": 0.03, "Vzz_axis": "at 35° to its shortest bond (to C)"}}}, "ground_state": {"method": "r²SCAN+rVV10", "program": "dft", "energy_above_hull_meV_per_atom": 284, "magnetic_order": "none"}, "notes_on_the_results": {"notes": ["By Löwdin's projections, Fe's d orbitals hold 6.89 electrons, and dxy + dx²−y² − (dxz + dyz)/2 − dz² is +0.64, with z along the axis of Vzz. These counts move charge from anions to cations, so they compare only between sites with like neighbours, and to about 0.03 electron. A positive imbalance makes Vzz more positive, but uneven p orbitals, which aren't counted, often outweigh it."]}, "run_times": {"this_property": ["r²SCAN+rVV10 single point with electric field gradients (42 atoms, 100 k-points): 19 s on 16 vCPUs (AMD EPYC).", "r²SCAN+rVV10 single point (42 atoms, 100 k-points): 19 s on 16 vCPUs (AMD EPYC).", "Together these used 10 vCPU-minutes."]}}